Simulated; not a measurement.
{"formula": "C2H3BF4LiN", "space_group": "P2_1/c", "property": "lattice thermal conductivity", "of": {"temperature_K": 300}, "method": {"name": "the phonons' Boltzmann equation with three-phonon, four-phonon and isotope scattering, and wave-like tunnelling between branches, on forces from r²SCAN+rVV10", "program": "The DFT code, phono3py 4.13 and FourPhonon 1.3, with our own scripts for the force constants", "known_error": "In our tests near 300 K, some in PBEsol, crystals that were too anharmonic for this method or had imaginary modes came out at 0.3 to 4 times the measured value."}, "notes": ["An element's sites are numbered in the order in which the structure lists them.", "Wavevectors q are in the reciprocal axes of the conventional cell.", "The remaining notes are on the crystal's structure and ground state.", "The gap in r²SCAN+rVV10 is typically 20 to 30% too narrow, by our tests."], "caution": "Some of these results are doubtful; see the notes after them.", "values": {"conductivity_W_per_m_K": null}, "structure": {"cell": {"a": 7.588, "b": 8.522, "c": 8.064, "beta": 97.06}, "sites": [["Li", "4e", 0.0885, 0.1116, 0.2662], ["B", "4e", 0.2011, 0.0812, 0.6426], ["C", "4e", 0.2857, 0.6139, 0.5453], ["C", "4e", 0.3851, 0.7255, 0.4606], ["N", "4e", 0.2071, 0.5246, 0.6143], ["H", "4e", 0.2946, 0.7011, 0.8788], ["H", "4e", 0.4738, 0.6631, 0.3867], ["H", "4e", 0.4648, 0.7012, 0.0518], ["F", "4e", 0.067, 0.1885, 0.6739], ["F", "4e", 0.1385, 0.5712, 0.1724], ["F", "4e", 0.2283, 0.0928, 0.4735], ["F", "4e", 0.3562, 0.1111, 0.7444]], "relaxed_in": "r²SCAN+rVV10", "starting_structure": "a measured one from the Crystallography Open Database"}, "ground_state": {"method": "r²SCAN+rVV10", "program": "dft", "energy_above_hull_meV_per_atom": 178, "magnetic_order": "none"}, "notes_on_the_results": {"notes": ["The conductivity isn't settled, since at 300 K the calculated widths of its phonons are on average 68.7% of their frequencies, counting none as over 100%, and we trust this perturbation theory only up to 8%. Without four-phonon scattering, whose calculated rates are unsure once they are so high, the mean width would be 9.3%. The fitted force constants give no imaginary phonon.", "Much of the heat would pass by tunnelling between modes, which this method overestimates in a crystal of weakly bound layers, chains or molecules. The solution itself came to 3.08 W/(m K), as a mean over directions. That and the figures below may be far off, and count as no values. In our tests, crystals that were too anharmonic mostly came out at 0.4 to 0.9 times their measured conductivities, but CuI at 4 times. The force constants were fitted to the forces in 70 randomly displaced supercells, with Born charges found by perturbation theory with r²SCAN.", "By direction, the solution came to 3.14 W/(m K) along a, 3.11 along b and 3.05 along c, and its principal values are 2.83, 3.11 and 3.30. The lowest lies 36° from the normal to a and b. The lowest isn't settled, since much of it is tunnelling between modes, which this method overestimates across weakly bound layers or chains.", "The heat capacity is 2.15 MJ/(m³ K). In displacements as large as classical thermal motion's, the cubic forces are 17% of the harmonic ones. The strongest bonds set that figure, which says little of a loosely held atom. Over all the modes, most of which carry little heat, the phonons' widths are on average 68.7% of their frequencies, and would be 9.3% without four-phonon scattering. Four-phonon collisions make 69% of the scattering of those that carry the heat.", "Half of the heat is carried by phonons below 80 cm⁻¹, and nine tenths below 537, in a spectrum that reaches 3146 and whose widest gap runs from 1449 to 2339. Half is carried by free paths of over 0.14 nm, in modes that hold 2.1% of the heat capacity. Half is carried by phonons that are faster than 1.2 km/s, and half by those that live longer than 0.17 ps. These medians follow whichever modes still carry the heat, so more scattering can raise them.", "By frequency, in steps of 200 cm⁻¹ from zero, the shares of the heat are 53, 11, 31, 0, 0 and 5%. By branch, counted from the lowest at each wavevector, the first 6 carry 12, 23, 8, 0, 0 and 0%, and the other 138 together 56%.", "These are the 8 modes with the largest shares of the heat on this mesh of 75 wavevectors, each with its number of equivalent wavevectors, its frequency, speed and lifetime, and their joint share: branch 2 at q = (1/5, 0, −1/5), ×2, 30 cm⁻¹, 2.3 km/s, 0.62 ps, 8.1%; branch 3 at q = (1/5, 0, 0), ×2, 30 cm⁻¹, 3.0 km/s, 0.25 ps, 5.7%; branch 2 at q = (1/5, 0, 0), ×2, 19 cm⁻¹, 2.2 km/s, 0.35 ps, 4.5%; branch 76 at q = (0, 0, 1/5), ×2, 483 cm⁻¹, 2.8 km/s, 0.35 ps, 3.4%; branch 1 at q = (1/5, 0, 0), ×2, 17 cm⁻¹, 1.9 km/s, 0.31 ps, 2.7%; branch 76 at q = (1/5, 0, 0), ×2, 481 cm⁻¹, 2.4 km/s, 0.33 ps, 2.3%; branch 1 at q = (0, 1/3, 0), ×2, 23 cm⁻¹, 1.7 km/s, 0.17 ps, 2.2%; branch 1 at q = (1/5, 1/3, 0), ×4, 26 cm⁻¹, 1.7 km/s, 0.11 ps, 2.1%. The modes nearest Γ also stand for the longer waves that the mesh misses, so their shares, and those of the lowest frequencies, depend on the mesh. The four-phonon rates are sampled at random, so the lifetime and share of a mode that is scattered mostly that way can be far off.", "It would be 6% higher without four-phonon scattering, the same with one isotope of each element, and the same by relaxation times, which treat every collision as resisting the flow. Tunnelling between modes gives 100% of it, or 3.1 W/(m K), which is left out of the shares of the heat above. In grains of 100 nm, whose walls scatter every phonon, it is 3.08 W/(m K), or 100% as much. That includes 3.1 W/(m K) of tunnelling, which was calculated again with the walls' scattering added to the modes' widths. Of the heat in those grains, tunnelling aside, half is carried below 80 cm⁻¹ and nine tenths below 537, and the lowest three branches carry 42%. Tunnelling isn't calculated again for the mean values without four-phonon scattering and with one isotope of each element, but is held at 3.1 W/(m K).", "By the fitted force constants, the lowest optical mode at Γ is 39 cm⁻¹, with 90% of its kinetic energy on F (54% on F4 and 28% on F1); and the lowest mode of the waves that double the cell, at q = (0, 0, 1/2), is 32 cm⁻¹, with 74% of its kinetic energy on F (35% on F4 and 21% on F1). Under 40 cm⁻¹ the fit can be off by tens of cm⁻¹, and can hide a weak instability. A mode can be low because its atoms are heavy, so these shares needn't show which atom is held most loosely.", "At 300 K its phonons are strongly damped. Heat then also shifts their frequencies, which is left out, and can change the value by a third or more. The widths and the four-phonon share may be too high, and the conductivity too low, since the crystal has stiff bonds, with phonons up to 3146 cm⁻¹, and where such bonds swing, as in a molecular ion, this method can overstate four-phonon scattering. Hydrogen's zero-point motion is large, and its effect on the force constants is left out. In our test, r²SCAN gave LiH 1.5 times its measured conductivity, and NaH 3 times a pressed pellet's.", "A separate calculation of its harmonic spectrum, by frozen waves, found no imaginary mode at its own wavevectors.", "The remaining notes are on the crystal's structure and ground state.", "Its volume ends 9% smaller than in the measured structure from which it began. The calculation leaves out thermal and zero-point expansion."]}, "run_times": {"this_property": ["Drawing of randomly displaced supercells: 10 s on 4 vCPUs (AMD EPYC).", "r²SCAN+rVV10 single point, 74 runs: from 4 s (144 atoms, 2 k-points) to 39 s (240 atoms, 2 k-points) on 16 vCPUs, summing to 18 min.", "r²SCAN DFPT permittivity and Born charges with their ground state (48 atoms, 3×3×3 k-mesh, further k-points of its own for the field's response): 19 s on 16 vCPUs (Intel Xeon).", "phono3py and FourPhonon, phonon Boltzmann transport with three-phonon scattering and randomly sampled four-phonon processes, after a fit of force constants to given forces (48 atoms, 75 three-phonon q-points): 25 min on 16 vCPUs (Intel Xeon).", "Together these used 12 vCPU-hours."]}}